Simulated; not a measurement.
{"formula": "BaTcO4Br", "space_group": "C2/m", "property": "orbital make-up of the electronic states", "method": {"name": "r²SCAN+rVV10, with Löwdin's projections of the states", "program": "our DFT code", "known_error": "In our tests on 61 crystals, our DFT code and VASP agreed within 0.05 eV on a centre and 1 point on a share nine times in ten, but another choice of orbitals often changes a share by 10 to 60% of itself, and typically moves a centre by 0.1 eV, or by 0.3 for an early metal's d and 0.7 for a metal's p."}, "notes": ["Our DFT code projects the states on free atoms' orbitals, made orthogonal by Löwdin's method, and our own script averages over energy, so counts and shares are approximate.", "A shell's centre is the mean energy of the middle 80% of its filled states, over all its element's atoms, and its marks are the means around their 10% and 90% points. Its count includes its share of the bonds, so a formally empty shell has one too.", "What a shell has below the lowest energy that is counted, as in the 2s bands of N, O and F, is left out, so its count can be short.", "Energies are from the valence-band top, and states are counted down to −12 eV, or −17 for Ba 5p. A shell may have gaps between its marks, so its centre is a mean and needn't be a level. Weight in a distant band can pull a mark far out, and the centre too.", "The shares of the highest filled and the lowest empty state are means over any states that are degenerate with them. Those within 0.3 eV can differ, since a flatter band nearby can outweigh that state.", "The rest of the states lies in shells that aren't named, such as most elements' outer s, or in no orbital, as between the atoms. Most metals' empty p shells aren't projected on, so their neighbours' counts and shares take in part of that weight.", "The empty d shell of Ba is projected on for the shares, and not for the counts.", "The d shell of Ba is wide enough to take in part of the neighbours' states, so its weight in the filled states can be too high.", "These states are calculated without spin–orbit coupling, which would split Ba 5p and Br 4p.", "The remaining notes are on the crystal's structure and ground state.", "The gap in r²SCAN+rVV10 is typically 20 to 30% too narrow, by our tests."], "structure": {"cell": {"a": 11.041, "b": 8.033, "c": 7.466, "beta": 102.29}, "sites": [["Ba", "4i", 0.2203, 0, 0.1466], ["Tc", "4i", 0.3706, 0, 0.7485], ["O", "4i", 0.2984, 0, 0.5227], ["O", "4i", 0.4733, 0, 0.236], ["O", "8j", 0.1682, 0.3285, 0.1372], ["Br", "4i", 0.0439, 0, 0.7524]], "relaxed_in": "r²SCAN+rVV10", "starting_structure": "a calculated one from the Alexandria database"}, "values": {"filled_shells": {"Ba 5p": {"electrons_per_atom": 5.9, "centre_eV": -11.48, "lower_mark_eV": -11.8, "upper_mark_eV": -10.5}, "Tc 4d": {"electrons_per_atom": 4.2, "centre_eV": -6.43, "lower_mark_eV": -6.7, "upper_mark_eV": -6.2}, "O 2p": {"electrons_per_atom": 4.7, "centre_eV": -4.12, "lower_mark_eV": -6.6, "upper_mark_eV": -2.7}, "Br 4p": {"electrons_per_atom": 5.8, "centre_eV": -0.78, "lower_mark_eV": -1.4, "upper_mark_eV": -0.3}}, "shares_within_0.3_eV_of_the_valence_band_top_percent": {"Br 4p": 92, "Ba 5d": 4, "O 2p": 1, "the rest": 3}, "shares_within_0.3_eV_of_the_conduction_band_bottom_percent": {"Tc 4d": 48, "O 2p": 46, "Ba 5d": 3, "Br 4p": 1, "the rest": 3}, "shares_of_the_highest_filled_state_percent": {"Br 4p": 94, "Ba 5d": 3, "O 2p": 1, "the rest": 2}, "shares_of_the_lowest_empty_state_percent": {"Tc 4d": 45, "O 2p": 40, "Ba 5d": 7, "Br 4p": 6, "the rest": 2}}, "ground_state": {"method": "r²SCAN+rVV10", "program": "our DFT code", "energy_above_hull_meV_per_atom": 55, "magnetic_order": "none"}, "notes_on_the_results": {"notes": ["The highest energy at which Ba 5p holds most of the states is −11.21 eV, and the next band begins 4.40 eV above that."]}, "run_times": {"this_property": ["Our DFT code, r²SCAN+rVV10 single point with density of states, 2 runs (14 atoms, 4×4×4 k-mesh, 648-point k-mesh for the density of states): 54 to 57 s each on 16 vCPUs (Intel Xeon).", "Of these, the runs added for the analysis of the shells (methods run: r²SCAN+rVV10) used 14 vCPU-minutes.", "Of these, the runs added for the analysis of the band edges (methods run: r²SCAN+rVV10) used 15 vCPU-minutes.", "A calculation may also rest on runs that weren't added for it."]}}